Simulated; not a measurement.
{"formula": "Ti4GaAlO2", "space_group": "P-6m2", "property": "optical response and colour of a metal", "method": {"name": "r²SCAN", "program": "dft", "known_error": "In our tests on 21 metals, its reflectance near 633 nm missed the measured one by 4 percentage points in the median, but by 19 to 28 in copper, TiN and AuAl₂, and in an earlier test by 38 in VN."}, "notes": ["The spectrum is that of independent particles, without local fields or spin–orbit coupling. The free electrons' damping isn't calculated, but taken as 0.1 eV. The transitions between bands are smeared by 0.1 eV, and their lifetimes, which would smooth peaks and dips, are left out.", "A reflectance is a flat surface's at normal incidence, and the colour is that of its mirror reflection in daylight. They and ε are means over polarisations. The film is free-standing and has that mean ε, and the sunlight is AM1.5G. The sphere is far smaller than the wavelength, and a value for a range is a mean over photon energy.", "The lowest plasmon is taken as the first energy at which ε₁ rises through zero with an ε₂ under 2, or under 5 if that zero is sharp. The strongest peak of energy loss can lie far higher. Over 8 eV ε₁ often grazes zero, so the plasmon can be many eV wide, and another zero could have counted. Its energy hasn't been tested against measurement."], "structure": {"cell": {"a": 2.899, "c": 14.018}, "sites": [["Ti", "2g", 0, 0, 0.3426], ["Ti", "2h", "1/3", "2/3", 0.1543], ["Ga", "1a", 0, 0, 0], ["Al", "1d", "1/3", "2/3", 0.5], ["O", "2i", "2/3", "1/3", 0.2483]], "relaxed_in": "r²SCAN", "starting_structure": "a calculated one from the Open Quantum Materials Database"}, "values": {"unscreened_plasma_energy_of_free_electrons_eV": 2.83, "least_unscreened_plasma_energy_over_polarisations_eV": 2.2, "polarisation_of_plasmon_and_onset": "across c", "lowest_plasmon_eV": 15.43, "interband_onset_eV": null, "reflectance_percent": {"450 nm": 52, "550 nm": 56, "633 nm": 59, "650 nm": 59}, "permittivity_at_633_nm": {"ε1": 2.8, "ε2": 29}, "interband_ε2": {"0.5 eV": 34, "0.75 eV": 32, "1 eV": 28, "1.25 eV": 30, "1.5 eV": 29, "2 eV": 29, "3 eV": 11, "5 eV": 11}, "colour_CIELAB": {"L*": 79, "a*": 0, "b*": 4, "C*": 4}, "sunlight_absorbed_by_an_opaque_piece_percent": 44, "daylight_through_a_10_nm_film_percent": 20, "width_of_hyperbolic_range_eV": 0.0, "absorption_of_a_small_sphere_in_water_um2_per_um3": {"400 to 700 nm": 16, "700 to 1350 nm": 3.9}, "mean_interband_ε2_from_800_to_2500_nm": 31}, "ground_state": {"method": "r²SCAN", "program": "dft", "energy_above_hull_meV_per_atom": 86, "magnetic_order": "none"}, "notes_on_the_results": {"notes": ["The free electrons' plasma energy is 2.83 eV (3.1 across c and 2.2 along c). The plasmon is given for light polarised across c, where the crystal conducts best. That polarisation's ε₁ first rises through zero at 0.49 eV, but with an ε₂ of 39 that is too damped to count as a plasmon. The lowest zero that is sharp, or has little loss, is the plasmon at 15.43 eV.", "Up to 8 eV, the mean ε₂ of the transitions between bands has local peaks of 34 at 1.4 eV and 14 at 5.2 eV. For light polarised across c, the ε₂ of the transitions between bands is already over 1 at 0.3 eV, the lowest energy that is looked at, so no onset is given. A clear window, in which it stays under 1 just above the plasmon, is looked for only where the plasmon lies under 5 eV.", "At 633 nm, by axis, ε is 6.3 + 38i across c and −4.4 + 11i along c. Depending on the polarisation, it reflects 61% across c and 54% along c, a contrast of 8 points by the unrounded values.", "Between 0.5 and 5 eV, a small sphere of it in water absorbs with its most prominent peak at 3.91 eV, where its cross-section for each volume is 45 μm² per μm³ and ε is −0.72 + 8.0i for the polarisation that absorbs most. The sphere's plasmon needs ε₁ near −3.5 and a small ε₂.", "From 2.81 eV to 3.54 eV, ε₁ is negative for one polarisation and positive for another, and that is the widest of several such stretches. But to count as hyperbolic it has to be larger in size than ε₂ in both, and no such range is 0.05 eV wide. Within that stretch it comes nearest at 2.95 eV, where ε is −3.1 + 13i across c and 2.0 + 7.9i along c."]}, "run_times": {"this_property": ["r²SCAN single point with independent-particle optics (8 atoms, 675 k-points, 92 bands, k·p interpolation between the k-points): 61 s on 4 vCPUs (AMD EPYC)."]}}